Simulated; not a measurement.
{"formula": "MoPd2Si3", "space_group": "Pmc2_1", "property": "relaxed structure and formation energy", "method": {"name": "r²SCAN", "program": "dft", "known_error": "On alloys and other crystals with few anions or none in our tests, it missed measured formation enthalpies by 0.05 eV per atom and volumes by 1.5% on average. Its competing phases and elements may have used any of our builds. Put on one zero, their energies agreed within 0.13 meV per atom in nine of ten, but about one magnetic run in fifty ended in another state."}, "notes": ["A learned potential took the relaxation's first steps, and DFT finished it. No distortion of lower symmetry was looked for, except any that an order of spins or orbitals brings, so the crystal may be unstable against one.", "The hull is built from a list of measured and predicted phases of these elements, in the same method. Most of those were relaxed by a learned potential and then loosely by DFT, which in a few left the potential's cell as it was.", "In our tests the cohesive energies of 22 transition metals missed by 0.4 eV per atom on average, and a compound carries its elements' errors in proportion.", "The states at the Fermi level are averaged over about 0.1 eV.", "A label such as Pd1 counts that element's sites, in the structure's order.", "The formation energy is relative to bcc Mo, fcc Pd (ferromagnetic in r²SCAN, unlike the real metal; the moments lower that metal by about 10 meV per Pd atom) and diamond Si.", "Our list of phases has no other structure of this formula, so none was compared."], "structure": {"cell": {"a": 3.423, "b": 9.241, "c": 5.523}, "sites": [["Mo", "2a", 0, 0.1058, 0], ["Pd", "2a", 0, 0.2133, 0.4993], ["Pd", "2b", 0.5, 0.4652, 0.488], ["Si", "2a", 0, 0.3729, 0.1563], ["Si", "2b", 0.5, 0.0608, 0.3218], ["Si", "2b", 0.5, 0.2814, 0.8183]], "relaxed_in": "r²SCAN", "before_relaxation": {"source": "a calculated one from the Alexandria database", "space_group": "Pmc2_1", "cell": {"a": 3.428, "b": 9.322, "c": 5.568}, "sites": [["Mo", "2a", 0, 0.1066, 0], ["Pd", "2a", 0, 0.212, 0.5003], ["Pd", "2b", 0.5, 0.4646, 0.487], ["Si", "2a", 0, 0.372, 0.1572], ["Si", "2b", 0.5, 0.0585, 0.3196], ["Si", "2b", 0.5, 0.2817, 0.8187]]}}, "values": {"formation_energy_eV_per_atom": -0.501, "energy_above_hull_meV_per_atom": 76, "cohesive_energy_eV_per_atom": 5.14, "band_gap_eV": 0.0, "states_at_fermi_level_per_eV_per_atom": 0.27, "unenhanced_sommerfeld_coefficient_mJ_per_K2_per_mol_of_atoms": 0.64, "density_g_per_cm3": 7.47, "volume_Å3_per_atom": 14.56, "magnetic_order": "none", "dimensions_of_bonding": 3, "is_polar": true, "nearest_neighbours_Å": {"Pd–Si": 2.4, "Mo–Si": 2.5}, "neighbours": {"Mo": "7 Si (4 at 2.50, 2 at 2.56 and 1 at 2.61 Å) and 3 Pd (1 at 2.93, 1 at 2.94 and 1 at 2.95 Å)", "Pd1": "5 Si (1 at 2.40, 2 at 2.42 and 2 at 2.54 Å), 2 Pd at 2.89 Å and 3 Mo (1 at 2.93, 1 at 2.94 and 1 at 2.95 Å)", "Pd2": "6 Si at 2.46 to 2.65 Å and 4 Pd (2 at 2.84 and 2 at 2.89 Å)", "Si1": "5 Pd (1 at 2.40, 2 at 2.46 and 2 at 2.65 Å), 1 Mo at 2.61 Å and 2 Si at 2.67 Å", "Si2": "2 Pd at 2.42 Å and 4 Mo at 2.50 Å", "Si3": "4 Pd (1 at 2.49, 1 at 2.52 and 2 at 2.54 Å), 2 Mo at 2.56 Å and 2 Si at 2.67 Å"}, "shortest_distances_of_other_pairs_Å": {"Mo–Mo": 3.38}, "lowest_mixture_of_other_formulas": [{"formula": "MoSi2", "space_group": "I4/mmm", "share_of_atoms": 0.5, "formation_energy_eV_per_atom": -0.471, "structure_is_from": "the Materials Project"}, {"formula": "Pd2Si", "space_group": "P-62m", "share_of_atoms": 0.5, "formation_energy_eV_per_atom": -0.683, "structure_is_from": "the Materials Project"}], "energy_above_that_mixture_meV_per_atom": 76}, "notes_on_the_results": {"notes": ["The relaxed crystal is itself among the listed phases, one built by analogy with a form of MoPt₂Si₃.", "No lower state came from starting with parallel or opposed spins.", "Its electrons could fill whole bands, but these overlap the next by at least 1.72 eV."]}, "run_times": {"relaxation_and_ground_state": ["The learned potential PET-MAD, first guess at the structure, which DFT may not use (12 atoms): 10 s on 4 vCPUs (AMD EPYC).", "r²SCAN single point, 8 runs (12 atoms): from 8 s (192 k-points, light settings) to 47 s (180 k-points, spin-polarised, light settings) on 4 vCPUs, summing to 3.2 min.", "r²SCAN single point, 5 runs (spin-polarised, light settings): from 9 s (12 atoms, 180 k-points) to 17 s (24 atoms, 96 k-points) on 16 vCPUs (AMD EPYC), summing to 69 s.", "r²SCAN relaxation (12 atoms, 210 k-points, 6 steps): 15 s on 16 vCPUs (AMD EPYC).", "r²SCAN single point with band energies (12 atoms, 240 k-points, bands at 240 k-points): 16 s on 16 vCPUs (Intel Xeon).", "Together these used 40 vCPU-minutes."]}}